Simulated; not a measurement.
{"title": "Selective deposition: binding and first reactions of MoF₆ [molybdenum hexafluoride] on bare Rh(111)", "notation": "A star marks what is bound to the surface.", "series": [{"series": "Selective deposition: MoF₆ [molybdenum hexafluoride] on each surface", "what_changes": "the surface"}, {"series": "Selective deposition: each precursor on bare Rh(111)", "what_changes": "the precursor"}], "method": {"slab": "The slab was cut from the bulk crystal, with 4 atomic layers. The lowest 2 are held at the bulk's places. For this record DFT relaxed all but the 32 held atoms of the slab's 64 (Rh₆₄), in a periodic cell of 10.71 by 10.71 Å at 120° (0.99 nm²) that is 25 Å high.", "dft": "Plane-wave PAW DFT, with a cutoff of 570 eV (around which the plane waves fade out), a 3×3 mesh of k-points centred on Γ, Gaussian smearing of 0.2 eV and a dipole correction. Each gas is one molecule in a box, at the same cutoff. Structures were converged on r²SCAN+rVV10's own forces, to 0.03 eV/Å unless a doubt says otherwise, by our optimiser, in which a learned potential only chooses the next point. Each energy is then a single point with a search for lower electronic states, magnetic ones included. That search keeps the slab's magnetic order. The values in optB88-vdW, rev-vdW-DF2 and RPBE are such single points on r²SCAN+rVV10's structures, and not those methods' own minima or saddles. RPBE has no dispersion term, so can put a state that dispersion binds, as it does a large adsorbed molecule, far too high.", "search_for_poses": "Poses of the whole molecule were proposed by the learned potential PET-MAD-S 1.6.0 and another learned potential, from 240 starts and by brief heating. DFT relaxed 5 of the lowest. The bound state is the lowest that stayed whole, of those and of the reactions' own starts, and a lower one may exist.", "search_for_reactions": "The sorts of reaction were chosen by rule, from the molecule's groups and the face's sites. Each was searched with the potential PET-MAD (PET-MAD-S 1.6, learned from r²SCAN without spin), with D3(BJ) added, from many docked starts at a few sites of each kind and from the lowest poses, by climbing from half-made bonds and by driving them. DFT followed the likeliest paths of the likeliest sorts, going by their tops and by how firmly their products are held. A product is its own path's, and a lower one may lie at another site. A saddle has a negative curvature in DFT, and was followed down on both sides. No barrier was searched for between the gas, the bound state and a path's own start. A lower path, or another reaction altogether, may exist.", "warnings": "The optimiser's points go through the program's interface for dynamics, which can warn of a trajectory's energy whenever the search jumps to an unrelated structure. A real change of electronic state at a given structure shows against its single point, and is then listed as a doubt.", "states": "All of these are r²SCAN+rVV10's, unless a key names another method. An atom's number is its place in the cell, and a bonded neighbour is any atom within about 1.3 times the sum of the covalent radii, which at a saddle can be a mere contact. Energies count from the surface before the step, with any arriving gas far away. An imaginary wavenumber is from DFT's curvature along a direction that the optimiser's model gave, so its size is a lower limit. Atoms' moments are Hirshfeld's. Where a molecule has no bound empty level, its LUMO is a state of its box. A d band's centre is taken from 10 eV below the Fermi level to 5 eV above. The dipole is the whole cell's, and is positive where its positive end is on top. Lists of vibrations hold the other atoms still, and so can give a smaller imaginary one. Positions are those of the molecule and the atoms that hold it, with the vacuum along +z."}, "known_errors": ["This method's transition states missed our check against measurements: r²SCAN+rVV10 put 18 of 19, mostly of small molecules on silicon and metals, lower against the gas than experiments do, and was off by 0.38 eV on average (76% of their mean size, or 3.7 decades in a rate at 250 °C), and rev-vdW-DF2 by 0.30 eV (59%). A second check judged r²SCAN+rVV10's mean errors by pass marks that we fixed beforehand. Its measurements are mostly of small molecules, and its desorptions mostly of weakly bound ones, near 200 K. The 55 free-energy barriers to desorption from metals were 22% off, mostly too high, which passes, but is no better than guessing one value for all (rev-vdW-DF2 was 30% off, mostly too low, and misses). Without Au and Ag r²SCAN+rVV10's error is 32%, which would miss. The 31 on bare oxides and graphite were 18% off, which passes (rev-vdW-DF2 was 29% off, and misses). The 20 prefactors of desorption were 1.5 decades off, mostly too high, which only just passes, but is no better than guessing one value for all. The 16 free-energy barriers to a first reaction on metals were 26% off, mostly too low, which misses (rev-vdW-DF2 was 26% off, mostly too low, and misses). The 14 free-energy barriers to a layer's decomposition on metals were 51% off, mostly too high, which misses, and is no better than guessing one value for all (rev-vdW-DF2 was 50% off, and misses). The worst was four times too high, in a perfect layer that left its fragments no free site, and 3 more layers gave no value. The 10 chances that a precursor reacts at a collision were 4.2 decades off, too high in 8, which misses, and is no better than guessing one value for all (rev-vdW-DF2 was 4.0 decades off, too high in 8, and misses). About half of those references are our estimates from the dose that saturates a face, whereas the calculation is for its best site. The 12 chances that H₂ or CH₄ reacts at a collision with a metal were 1.6 decades off, too high in 12, which passes (rev-vdW-DF2 was 1.0 decades off, too high in 10, and passes). The 43 full layers' densities were 27% off, which misses. On metals the outcome was right for 42 of 43 molecules that react on heating, and 18 of 27 that leave whole, which misses. Another 5 of its slowest cases hadn't ended. No rate was checked for a precursor of Mo, Ru or Hf, on a native oxide, or for any precursor on a layer.", "In r²SCAN+rVV10, 39 bound states moved by 0.02 eV on average (1% of the binding), and by 0.2 eV at most. The tops of 34 fastest reactions moved by 0.11 eV (11% of the barrier): four were lower by 0.1 to 0.5 eV, and three were higher, the worst by 0.8 and 1.2 eV. Once a slower reaction's top fell by 0.5 eV, which made it the fastest. Both searches share their potentials and their rules for sites, so they can miss the same path.", "Outside the rates, energies are electronic ones, extrapolated to no smearing, with no zero-point, thermal or entropy terms and no spin–orbit coupling. They hold for this slab and coverage, and the slab's size wasn't varied for this case.", "The face is one ideal slab, without steps, defects or impurities other than any that its description names, and it carries one such molecule in each cell.", "These are calculated steps on ideal slabs, and no forecast of whether or where a film grows, even where the methods agree. A rule that we built on such steps called 22 of 50 published cases of selective deposition rightly (44%), where always saying “no selectivity” gets 25."], "doubts": ["Some of these results are doubtful; see the notes after them."], "binding": {"value": {"quantity": "adsorption energy, which is negative where it binds. With its sign turned it's the barrier to desorption, if none lies in the way of adsorption", "eV": {"r²SCAN+rVV10": -1.58, "optB88-vdW": -1.07, "rev-vdW-DF2": -0.88, "RPBE": 0.04}, "agreement": "The slab's 3 methods with dispersion agree on the sign, and span 0.70 eV, or 44% of r²SCAN+rVV10's value. RPBE, without dispersion, has the opposite sign to r²SCAN+rVV10."}, "relaxed_poses_above_the_lowest_in_r²SCAN+rVV10_eV": "0.00, 0.00, 0.19, 0.28, 0.28. These are the relaxations' own energies, before any search for a lower magnetic state.", "held_by": "3 bonds between its F and the face's Rh", "shortest_distances_Å": {"its F to the face's Rh": 2.17}, "its_most_stretched_bond": "Mo–F, by 8%", "states": {"the surface alone": {"bonded_neighbours_Å": {"Rh53": "9 Rh at 2.66 to 2.68", "Rh56": "9 Rh at 2.66 to 2.68"}, "bader_charges_e": {"Rh53": -0.05, "Rh56": -0.05}, "moments_muB": {"cell": 0.5, "Rh53": -0.46, "Rh56": -0.46}, "work_function_eV": 5.22, "d_band_centres_from_the_fermi_level_eV": {"Rh53": -1.95, "Rh56": -1.95}, "cell's_moment_by_method_muB": {"r²SCAN+rVV10": 0.5, "rev-vdW-DF2": 0.0, "optB88-vdW": 0.0, "RPBE": 0.0}, "dipole_e_Å": 0.01}, "the free molecule": {"bonded_neighbours_Å": {"Mo65": "F70 1.83, F71 1.83, F67 1.83, F69 1.83, F68 1.83, F66 1.83", "F66": "Mo65 1.83", "F68": "Mo65 1.83"}, "bader_charges_e": {"Mo65": 3.25, "F66": -0.54, "F68": -0.54}, "homo_lumo_gap_eV": {"r²SCAN+rVV10": 4.87}}, "the bound molecule": {"bonded_neighbours_Å": {"Rh53": "F68 2.17, 9 Rh at 2.66 to 2.72", "Rh56": "F66 2.20, 9 Rh at 2.66 to 2.72", "Mo65": "F67 1.83, F69 1.83, F71 1.85, F66 1.95, F70 1.95, F68 1.98", "F66": "Mo65 1.95, Rh56 2.20", "F68": "Mo65 1.98, Rh53 2.17"}, "bader_charges_e": {"Rh53": 0.15, "Rh56": 0.14, "Mo65": 2.88, "F66": -0.67, "F68": -0.68, "sum over the atoms from the gas": -0.85}, "moments_muB": {"cell": 1.86, "Rh53": -0.27, "Rh56": -0.28, "Mo65": 0.83, "F66": 0.01, "F68": 0.02}, "work_function_eV": 6.0, "dipole_e_Å": -0.43}}, "vibrations": {"method": "r²SCAN+rVV10, harmonic, with imaginary wavenumbers written as negative", "moving_atoms": "F6Mo", "zero_point_energy_less_the_reactants_eV": -0.03, "wavenumbers_per_cm": [703, 681, 668, 505, 467, 391, 301, 295, 269, 254, 235, 217, 174, 163, 128, 103, 94, 75, 45, 37, 35]}, "positions_Å": "Rh52 1.32 3.85 12.53; Rh53 2.68 6.21 12.53; Rh56 4.04 3.85 12.53; Mo65 2.68 4.69 15.95; F66 3.95 3.87 14.72; F67 1.22 5.41 16.78; F68 2.67 6.22 14.70; F69 4.14 5.43 16.77; F70 1.42 3.85 14.73; F71 2.70 3.23 17.09"}, "notes_on_the_binding": ["In optB88-vdW the atoms' moments differ much from r²SCAN+rVV10's in the surface alone and the bound molecule.", "In rev-vdW-DF2 the atoms' moments differ much from r²SCAN+rVV10's in the surface alone and the bound molecule.", "In RPBE the atoms' moments differ much from r²SCAN+rVV10's in the surface alone and the bound molecule."], "reactions": [{"sort": "scission of its Mo–F bond", "equation": "MoF₆ → MoF₅* + F*", "reacting_bonds": {"where_the_path's_search_began": "over one Rh atom", "bonds_to_break": ["Mo65–F68"], "pairs_that_the_search_drew_together": ["Mo65–Rh53", "F68–Rh53"]}, "outcome": "One saddle was found on the path. The product has a lower form, which a learned potential found and DFT relaxed, and the way to it wasn't calculated. The reaction energy is that form's.", "values": [{"quantity": "barrier, from the bound molecule to the highest saddle", "eV": {"r²SCAN+rVV10": 0.32, "optB88-vdW": 0.48, "rev-vdW-DF2": 0.42, "RPBE": 1.14}, "agreement": "The slab's 3 methods with dispersion span 0.16 eV, or 50% of r²SCAN+rVV10's value."}, {"quantity": "energy of the highest saddle, from the reactants apart", "eV": {"r²SCAN+rVV10": -1.26, "optB88-vdW": -0.6, "rev-vdW-DF2": -0.46, "RPBE": 1.18}, "agreement": "The slab's 3 methods with dispersion agree on the sign, and span 0.80 eV, or 63% of r²SCAN+rVV10's value. RPBE, without dispersion, has the opposite sign to r²SCAN+rVV10."}, {"quantity": "reaction energy with all the products on the surface, from the reactants apart", "eV": {"r²SCAN+rVV10": -1.44, "optB88-vdW": -0.72, "rev-vdW-DF2": -0.59, "RPBE": 1.0}, "agreement": "The slab's 3 methods with dispersion agree on the sign, and span 0.85 eV, or 59% of r²SCAN+rVV10's value. RPBE, without dispersion, has the opposite sign to r²SCAN+rVV10."}], "notes": ["Where two minima follow each other on the path, the saddle between them wasn't located. They can differ in conformation or in bonding.", "In optB88-vdW the atoms' moments differ much from r²SCAN+rVV10's in the surface before the step, the path's start, the saddle, the path's end and the settled product.", "In rev-vdW-DF2 the atoms' moments differ much from r²SCAN+rVV10's in the surface before the step, the path's start, the saddle, the path's end and the settled product.", "In RPBE the atoms' moments differ much from r²SCAN+rVV10's in the surface before the step, the path's start, the saddle, the path's end and the settled product."], "states": [{"state": "the path's start", "is": "a minimum", "energy_eV": -1.38, "lengths_Å": {"Mo65–F68": 1.85, "Mo65–Rh53": 2.28, "F68–Rh53": 3.18}, "bonded_neighbours_Å": {"Rh53": "Mo65 2.28, 9 Rh at 2.64 to 2.73", "Mo65": "F68 1.85, F71 1.87, F66 1.99, F69 2.00, F67 2.09, F70 2.10, Rh53 2.28", "F68": "Mo65 1.85"}, "bader_charges_e": {"Rh53": -0.18, "Mo65": 2.62, "F68": -0.58, "sum over the atoms from the gas": -1.06}, "moments_muB": {"cell": 1.66, "Rh53": -0.06, "Mo65": 0.04, "F68": 0.0}, "work_function_eV": 6.36, "dipole_e_Å": -0.63, "other_bonds_since_the_reactants": "Rh49–F67, Rh52–F70, Rh56–F66 and Rh57–F69 formed"}, {"state": "intermediate 1", "is": "a minimum", "energy_eV": -1.31, "lengths_Å": {"Mo65–F68": 2.17, "Mo65–Rh53": 2.26, "F68–Rh53": 2.65}, "other_bonds_since_the_reactants": "Rh49–F67, Rh52–Mo65, Rh52–F70, Rh54–F68, Rh56–Mo65, Rh56–F66, Rh57–F69 and Rh58–F68 formed"}, {"state": "the saddle", "is": "a saddle", "energy_eV": -1.27, "lengths_Å": {"Mo65–F68": 2.61, "Mo65–Rh53": 2.27, "F68–Rh53": 2.73}, "imaginary_wavenumber_per_cm": 81, "bonded_neighbours_Å": {"Rh53": "Mo65 2.27, 9 Rh at 2.67 to 2.73", "Mo65": "F71 1.85, F70 1.94, F66 1.94, F69 1.99, F67 1.99, Rh53 2.27, Rh52 3.21, Rh56 3.21", "F68": "Rh54 2.20, Rh58 2.20"}, "bader_charges_e": {"Rh53": -0.13, "Mo65": 2.51, "F68": -0.65, "sum over the atoms from the gas": -1.22}, "moments_muB": {"cell": 1.92, "Rh53": -0.07, "Mo65": 0.07, "F68": -0.01}, "work_function_eV": 6.07, "dipole_e_Å": -0.47, "other_bonds_since_the_reactants": "Rh49–F67, Rh52–Mo65, Rh52–F70, Rh54–F68, Rh56–Mo65, Rh56–F66, Rh57–F69 and Rh58–F68 formed"}, {"state": "the path's end", "is": "a minimum", "energy_eV": -1.29, "lengths_Å": {"Mo65–F68": 3.16, "Mo65–Rh53": 2.28, "F68–Rh53": 2.94}, "bonded_neighbours_Å": {"Rh53": "Mo65 2.28, 9 Rh at 2.68 to 2.75", "Mo65": "F71 1.84, F66 1.94, F70 1.94, F69 2.01, F67 2.02, Rh53 2.28, Rh56 3.08, Rh52 3.08", "F68": "Rh58 2.14, Rh54 2.14"}, "bader_charges_e": {"Rh53": -0.12, "Mo65": 2.43, "F68": -0.63, "sum over the atoms from the gas": -1.29}, "moments_muB": {"cell": 2.04, "Rh53": -0.08, "Mo65": 0.1, "F68": -0.01}, "work_function_eV": 5.98, "dipole_e_Å": -0.42, "other_bonds_since_the_reactants": "Rh49–F67, Rh52–Mo65, Rh52–F70, Rh54–F68, Rh56–Mo65, Rh56–F66, Rh57–F69 and Rh58–F68 formed"}, {"state": "the settled product", "bonded_neighbours_Å": {"Rh53": "Mo65 2.25, 9 Rh at 2.65 to 2.78", "Mo65": "F71 1.84, F66 1.94, F70 1.94, F67 2.03, F69 2.04, Rh53 2.25, Rh52 3.09, Rh56 3.10", "F68": "Rh62 2.21, Rh51 2.21, Rh63 2.24"}, "bader_charges_e": {"Rh53": -0.16, "Mo65": 2.38, "F68": -0.63}, "moments_muB": {"cell": 2.12, "Rh53": -0.09, "Mo65": 0.11, "F68": -0.02}, "work_function_eV": 5.91, "dipole_e_Å": -0.38}], "vibrations_at_its_top": {"method": "r²SCAN+rVV10, harmonic, with imaginary wavenumbers written as negative", "moving_atoms": "F6Mo", "zero_point_energy_less_the_reactants_eV": -0.04, "wavenumbers_per_cm": [679, 538, 500, 442, 410, 376, 352, 321, 296, 295, 267, 201, 189, 167, 143, 131, 111, 81, 75, 58, -72]}, "positions_Å": {"the saddle": "Rh49 -0.01 6.21 12.55; Rh52 1.31 3.81 12.52; Rh53 2.68 6.18 12.50; Rh54 1.35 8.55 12.52; Rh56 4.05 3.81 12.52; Rh57 5.37 6.21 12.55; Rh58 4.01 8.55 12.52; Mo65 2.68 5.71 14.72; F66 3.84 4.16 14.76; F67 0.82 6.43 14.66; F68 2.68 8.28 14.25; F69 4.53 6.43 14.67; F70 1.51 4.16 14.76; F71 2.67 6.57 16.36", "the settled product": "Rh49 0.00 6.21 12.56; Rh51 2.71 1.53 12.49; Rh52 1.31 3.83 12.51; Rh53 2.68 6.23 12.56; Rh56 4.06 3.81 12.52; Rh57 5.35 6.20 12.56; Rh62 6.70 8.48 12.50; Rh63 -0.03 1.56 12.50; Mo65 2.68 5.53 14.70; F66 3.87 3.99 14.77; F67 0.78 6.27 14.65; F68 1.36 0.76 14.06; F69 4.58 6.27 14.63; F70 1.50 3.98 14.75; F71 2.69 6.71 16.11"}}], "rates": {"about": "Rates are by transition-state theory, from each named method's energies on r²SCAN+rVV10's structures, with a value for each temperature. The spread is the range of the methods' logarithms. rev-vdW-DF2 and optB88-vdW are close kin, so their agreement shows little. Gases are ideal, with their translation, rigid rotation, symmetry number and spin. Calculated vibrations are r²SCAN+rVV10's harmonic ones, of the whole molecule and of the surface's light atoms that it engages. A small imaginary one counts as real, and any under 50 cm⁻¹ is raised to that. Every site is taken to cover 0.2 nm², to match the calculated one, to ignore its neighbours and to trap each molecule that strikes it while it's empty. Desorption follows from that by detailed balance. “At once” marks a constant over kT/h, about 10¹³ s⁻¹, where this theory fails and no spread is given. A reaction's rate is how fast an unreacted site is converted for good, if that were its only reaction. A product can fall back until its by-product leaves, or until a further step uses it up, which is assumed to take a second. Only the time that a site spends unreacted is counted, so a rate can exceed that step's. The rate includes the wait for a molecule, so it can't exceed the collisions, and methods that all reach that limit may still differ on the barrier. Tunnelling, other conformers and a weakly bound molecule's free gliding are left out, so the spread isn't the whole error. These are single steps on an ideal face, and not rates of growth.", "celsius": [150, 250, 350, 450], "gas_pressure_Pa": 10, "log10_collisions_with_a_site_per_second": [4.2, 4.2, 4.2, 4.1], "the_whole_molecule": {"vibrations": "calculated", "entropy_of_adsorption_J_per_mol_K_at_250_C_and_1_bar": -145, "desorption": {"log10_prefactor_per_second_at_250_C": 15.5, "arrhenius_activation_energy_eV_at_250_C": {"r²SCAN+rVV10": 1.5, "rev-vdW-DF2": 0.79, "optB88-vdW": 0.99}, "log10_rate_constant_per_second": {"r²SCAN+rVV10": [-2.3, 1.1, 3.4, 5.1], "rev-vdW-DF2": [6.1, 7.9, 9.1, 10.0], "optB88-vdW": [3.8, 6.1, 7.6, 8.6], "spread": [8.4, 6.8, 5.7, 4.9]}}, "log10_share_of_sites_taken_if_it_did_not_react": {"r²SCAN+rVV10": [0.0, 0.0, -0.1, -1.0], "rev-vdW-DF2": [-1.9, -3.7, -5.0, -5.9], "optB88-vdW": [-0.1, -1.9, -3.4, -4.5], "spread": [1.9, 3.7, 4.9, 4.9]}}, "reactions": [{"equation": "MoF₆ → MoF₅* + F*", "note": "By r²SCAN+rVV10 at 150 °C its product mostly falls back, so its rate rests on the assumed further step, and would be higher if that is quicker, as when its parts move apart on the metal or one of them desorbs.", "vibrations": "calculated", "over_its_transition_state_from_the_bound_molecule": {"log10_prefactor_per_second_at_250_C": 11.7, "arrhenius_activation_energy_eV_at_250_C": {"r²SCAN+rVV10": 0.31, "rev-vdW-DF2": 0.41, "optB88-vdW": 0.47}, "log10_rate_constant_per_second": {"r²SCAN+rVV10": [8.1, 8.8, 9.2, 9.6], "rev-vdW-DF2": [6.8, 7.8, 8.4, 8.9], "optB88-vdW": [6.2, 7.2, 8.0, 8.5], "spread": [1.9, 1.6, 1.2, 1.1]}}, "log10_reverse_rate_constant_per_second": {"r²SCAN+rVV10": [10.3, 10.7, 11.0, 11.2], "rev-vdW-DF2": [10.7, 11.1, 11.3, 11.4], "optB88-vdW": [11.0, 11.2, 11.4, 11.6], "spread": [0.7, 0.5, 0.4, 0.4]}, "log10_rate_of_first_reaching_its_product_per_site_per_second": {"r²SCAN+rVV10": [4.2, 4.2, 4.2, 4.1], "rev-vdW-DF2": [4.2, 3.8, 3.3, 3.0], "optB88-vdW": [4.2, 4.2, 4.0, 3.8], "spread": [0.0, 0.4, 0.9, 1.1]}, "log10_rate_per_site_per_second": {"r²SCAN+rVV10": [-2.2, -2.0, -1.8, -2.6], "rev-vdW-DF2": [-5.8, -7.0, -7.9, -8.4], "optB88-vdW": [-4.9, -5.9, -6.9, -7.6], "spread": [3.6, 5.0, 6.1, 5.8]}}]}, "notes_on_the_results": {"doubts": ["In r²SCAN+rVV10 this slab is slightly lower with weak magnetic moments, which are probably an artefact of the functional."]}, "run_times": ["placing of the adsorbate's starts, by geometry alone: 2 s on 4 vCPUs (Intel Xeon).", "relaxations with a learned potential, and not DFT, 2 runs (71 atoms): 2 to 25 s each on one shared H100.", "anneals by molecular dynamics, and relaxations with a learned potential, and not DFT, 2 runs (71 atoms): 31 to 54 s each on one shared H100.", "search for poses with the learned potential PET-MAD-S 1.6.0 and D3 (71 atoms): 823 s on 16 vCPUs (AMD EPYC).", "r²SCAN+rVV10 relaxation, with the learned potential PET-MAD choosing the steps, 2 runs (64 atoms): 103 to 519 s each on 16 vCPUs (AMD EPYC).", "r²SCAN+rVV10 single point, with a search for lower electronic states, 2 runs (64 atoms): 539 to 1,678 s each on 16 vCPUs (AMD EPYC).", "r²SCAN+rVV10 relaxation of a molecule in the DFT code, with the learned potential PET-MAD choosing the steps (7 atoms): 32 s on 8 vCPUs (AMD EPYC).", "r²SCAN+rVV10 single point of a molecule in the DFT code, with a search for lower electronic states (7 atoms): 32 s on 8 vCPUs (AMD EPYC).", "r²SCAN+rVV10 relaxation, with the learned potential PET-MAD choosing the steps, 6 runs (71 atoms): 647 to 5,696 s each on 32 vCPUs (AMD EPYC, Intel Xeon).", "r²SCAN+rVV10 single point, with a search for lower electronic states, 6 runs (71 atoms): 326 to 596 s each on 32 vCPUs (AMD EPYC, Intel Xeon).", "search for the step's paths with the learned potential PET-MAD and D3(BJ) (71 atoms): 2,638 s on 16 vCPUs (AMD EPYC).", "r²SCAN+rVV10 search for saddles and their ends in the DFT code, with the learned potential PET-MAD choosing the steps (71 atoms): 11,432 s on 32 vCPUs (AMD EPYC).", "rev-vdW-DF2 single point, with a search for lower electronic states, 2 runs (71 atoms): 191 to 550 s each on 32 vCPUs (AMD EPYC, Intel Xeon).", "optB88-vdW single point, with a search for lower electronic states, 2 runs (71 atoms): 176 to 578 s each on 32 vCPUs (AMD EPYC, Intel Xeon).", "RPBE single point, with a search for lower electronic states, 2 runs (71 atoms): 171 to 232 s each on 32 vCPUs (AMD EPYC).", "rev-vdW-DF2 single point of a molecule in the DFT code, with a search for lower electronic states (7 atoms): 16 s on 8 vCPUs (AMD EPYC).", "optB88-vdW single point of a molecule in the DFT code, with a search for lower electronic states (7 atoms): 19 s on 8 vCPUs (AMD EPYC).", "RPBE single point of a molecule in the DFT code, with a search for lower electronic states (7 atoms): 15 s on 8 vCPUs (AMD EPYC).", "rev-vdW-DF2 single point, with a search for lower electronic states (64 atoms): 215 s on 16 vCPUs (AMD EPYC).", "optB88-vdW single point, with a search for lower electronic states (64 atoms): 397 s on 16 vCPUs (Intel Xeon).", "RPBE single point, with a search for lower electronic states (64 atoms): 631 s on 16 vCPUs (Intel Xeon).", "rev-vdW-DF2 single points on 3 structures in the DFT code, with a search for lower electronic states (71 atoms): 1,500 s on 32 vCPUs (Intel Xeon).", "optB88-vdW single points on 3 structures in the DFT code, with a search for lower electronic states (71 atoms): 979 s on 32 vCPUs (Intel Xeon).", "RPBE single points on 3 structures in the DFT code, with a search for lower electronic states (71 atoms): 2,289 s on 32 vCPUs (Intel Xeon).", "r²SCAN+rVV10 force constants by finite differences in the DFT code, 3 runs (71 atoms): 3,213 to 4,738 s each on 32 vCPUs (AMD EPYC, Intel Xeon).", "r²SCAN+rVV10 force constants by finite differences in the DFT code (7 atoms): 161 s on 8 vCPUs (AMD EPYC)."]}